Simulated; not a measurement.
{"formula": "CsCoScSe3", "space_group": "Cmcm", "property": "relaxed structure and formation energy", "method": {"name": "r²SCAN+rVV10", "program": "dft"}, "notes": ["A learned potential took the relaxation's first steps, and DFT finished it. No distortion of lower symmetry was looked for, except any that an order of spins or orbitals brings, so the crystal may be unstable against one.", "The hull is built from a list of measured and predicted phases of these elements, in the same method. Most of those were relaxed by a learned potential and then loosely by DFT, which in a few left the potential's cell as it was.", "In our tests the cohesive energies of 22 transition metals missed by 0.4 eV per atom on average, and a compound carries its elements' errors in proportion.", "A label such as Se1 counts that element's sites, in the structure's order.", "Our list of phases has no other structure of this formula, so none was compared.", "Its gap is called direct or indirect in the zone of the magnetic cell, which is twice as large as the crystal's primitive cell and folds its bands.", "r²SCAN's large moments can open a gap in a chalcogenide or pnictide of Fe, Co or Ni that is really a metal, as FeSe is, though a real gap may also be over twice as wide.", "r²SCAN+rVV10 can choose the wrong magnetic order, or give one to a crystal that really has none."], "values": {"formation_energy_eV_per_atom": -1.382, "energy_above_hull_meV_per_atom": 0, "cohesive_energy_eV_per_atom": 4.4, "band_gap_eV": 0.81, "gap_is_direct": true, "least_direct_gap_eV": 0.81, "density_g_per_cm3": 4.86, "volume_Å3_per_atom": 26.98, "magnetic_order": "antiferromagnetic", "kind_of_order_is_decided_in_this_method": true, "net_moment_μB_per_formula_unit": 0.0, "dimensions_of_bonding": 3, "is_polar": false, "nearest_neighbours_Å": {"Co–Se": 2.38, "Sc–Se": 2.72, "Cs–Se": 3.58}, "neighbours": {"Cs": "8 Se (2 at 3.58, 4 at 3.64 and 2 at 3.75 Å)", "Co": "4 Se (2 at 2.38 and 2 at 2.42 Å) [CoSe₄ tetrahedron, angles 108 to 117°]", "Sc": "6 Se (4 at 2.72 and 2 at 2.73 Å) [ScSe₆ octahedron]", "Se1": "2 Co at 2.42 Å (109° apart), 2 Sc at 2.73 Å and 2 Cs at 3.58 Å", "Se2": "1 Co at 2.38 Å, 2 Sc at 2.72 Å and 3 Cs (2 at 3.64 and 1 at 3.75 Å)"}, "shortest_distances_of_other_pairs_Å": {"Co–Sc": 3.3, "Cs–Cs": 3.94, "Co–Co": 3.94, "Sc–Sc": 3.94}, "lowest_mixture_of_other_formulas": [{"formula": "Cs2Co3Se4", "space_group": "Ibam", "share_of_atoms": 0.5, "formation_energy_eV_per_atom": -0.745, "structure_is_by_analogy": true}, {"formula": "CsSc3Se5", "space_group": "Pnma", "share_of_atoms": 0.5, "formation_energy_eV_per_atom": -1.97, "structure_is_by_analogy": true}], "energy_above_that_mixture_meV_per_atom": -25}, "structure": {"cell": {"a": 3.94, "b": 15.848, "c": 10.371}, "sites": [["Cs", "4c", 0, 0.2578, 0.25], ["Co", "4c", 0, 0.5351, 0.25], ["Sc", "4a", 0, 0, 0], ["Se", "4c", 0, 0.9464, 0.25], ["Se", "8f", 0, 0.3866, 0.5539]], "relaxed_in": "r²SCAN+rVV10", "before_relaxation": {"source": "a calculated one, made by putting other elements into a structure from the Materials Project or the Crystallography Open Database and relaxing it with the learned potential PET-OMat", "space_group": "Cmcm", "cell": {"a": 3.939, "b": 16.364, "c": 10.383}, "sites": [["Cs", "4c", 0, 0.2555, 0.25], ["Co", "4c", 0, 0.5323, 0.25], ["Sc", "4a", 0, 0, 0], ["Se", "4c", 0, 0.945, 0.25], ["Se", "8f", 0, 0.3898, 0.5569]]}}, "notes_on_the_results": {"notes": ["Through its 4 Se, Co shares edges with 4 Sc, and corners with 2 Co (Co–Se–Co 109°). Through its 6 Se, Sc shares edges with 4 Co and 2 Sc, and corners with 2 Sc (Sc–Se–Sc 144°). That count leaves out Cs.", "The formation energy is relative to bcc Cs, ferromagnetic fcc Co (lower in r²SCAN+rVV10 than its usual form), hcp Sc (ferromagnetic in r²SCAN+rVV10, unlike the real metal; the moments lower that metal by about 40 meV per Sc atom) and trigonal Se.", "The relaxed crystal is itself among the listed phases, one from our own calculations."], "on_the_method": {"known_error": "On compounds with a large volume per atom in our tests, it missed measured formation enthalpies by 0.06 eV per atom and volumes by 1.7% on average. Its competing phases and elements may have used any of our builds. Put on one zero, their energies agreed within 0.13 meV per atom in nine of ten, but about one magnetic run in fifty ended in another state."}}, "run_times": {"relaxation_and_ground_state": ["r²SCAN+rVV10 single point, 2 runs (12 atoms): 14 s (144 k-points, light settings) and 16 s (48 k-points, spin-polarised) on 4 vCPUs (AMD EPYC).", "r²SCAN+rVV10 single point, 13 runs (spin-polarised): from 9 s (12 atoms, 160 k-points, light settings) to 80 s (24 atoms, 60 k-points) on 16 vCPUs, summing to 7.1 min.", "r²SCAN+rVV10 relaxation, 2 runs (spin-polarised, 5 steps): 18 s (12 atoms, 120 k-points) and 58 s (24 atoms, 36 k-points) on 16 vCPUs (AMD EPYC).", "r²SCAN+rVV10 single point with band energies, 3 runs (24 atoms, 60 k-points, spin-polarised): from 37 s (bands at 10 k-points) to 83 s (bands at 87 k-points) on 16 vCPUs (AMD EPYC), summing to 3.4 min.", "Together these used 3.2 vCPU-hours."]}}